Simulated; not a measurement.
{"series": "Pb on In in InAs", "what_changes": "the dopant's concentration, and with it the shape of its ordered array", "about": "These values are gathered from the members' own records, and the series may have further members that aren't given here. A pair of members is compared in the methods that have both. The methods disagree on it if two put it in opposite orders, each by more than any stated margin, and it's otherwise too close to tell if one is within that margin. Signs are counted likewise. A percentage is null where the mean size is within the margin. Agreement between methods doesn't show that they're right.", "quantities": [{"quantity": "the gap between the cell's own filled and empty bands, at the undoped lattice, in eV", "methods_and_checks": ["Plane-wave PAW calculations in VASP 6.6.1 (our patched build) of ordered supercells with the undoped lattice, on r²SCAN's structures (with rVV10 in a layered host), with no spin–orbit coupling. Our own script unfolds their bands onto the host's. It's over the k-points that were run, and counts the dopant's own bands. It's negative where they overlap, and isn't given where the carriers are clearly free or a band is partly filled. "], "members": [{"member": "1.56% of the In sites (2.8×10²⁰ cm⁻³)", "note": "In TASK and LAK it has a moment. In TASK and LAK its own states pin the Fermi level, so its carriers are a rough estimate, which is very sensitive to its bonds and the k-mesh. In r²SCAN its carriers are neither clearly free nor clearly bound."}, {"member": "3.12% of the In sites (5.6×10²⁰ cm⁻³)", "note": "In TASK and LAK it has a moment. In r²SCAN, TASK and LAK its carriers are neither clearly free nor clearly bound. In TASK and LAK a band edge isn't well defined. In r²SCAN the gap is inverted.", "LAK": -0.539}, {"member": "6.25% of the In sites (1.1×10²¹ cm⁻³)", "note": "In TASK and LAK it has a moment. In HSE06, r²SCAN, TASK and LAK its carriers are neither clearly free nor clearly bound. In TASK and LAK a band edge isn't well defined. In r²SCAN the gap is inverted.", "LAK": -0.623}]}, {"quantity": "the change in the gap between the host's band edges, at the undoped lattice, in eV", "methods_and_checks": ["Plane-wave PAW calculations in VASP 6.6.1 (our patched build) of ordered supercells with the undoped lattice, on r²SCAN's structures (with rVV10 in a layered host), with no spin–orbit coupling. Our own script unfolds their bands onto the host's. None of these functionals has the carriers' dynamical screening, which narrows a real doped crystal's gap, and only the hybrid has part of their exchange. The gap's narrowing by carriers missed our check: for Si in β-Ga₂O₃ and Zn in GaAs, HSE06 gave only about 12% of that inferred from measurements, and the meta-GGAs about 5%. For 11 isovalent dopants in tetrahedral hosts and In₂O₃, HSE06's change of gap, with the lattice free, always had the measured sign, and a median error of 0.02 eV, or 18% (15 to 34% in the meta-GGAs). It missed our check on the differences between one host's dopants. The array's shape matters. For 147 dopants in two shapes of cell, scaled to one concentration, r²SCAN's change of gap differed by a median of 0.012 eV (28% of it), and for one in ten by over 0.04 eV, or more than its own size. The edges are the host's own, at Γ and at Γ, and each is the mean of any states that the dopant splits, at one k-point of the cell. Its own states, a split-off one or another valley may lie further into the gap."], "members": [{"member": "1.56% of the In sites (2.8×10²⁰ cm⁻³)", "note": "In TASK and LAK it has a moment. In TASK and LAK its own states pin the Fermi level, so its carriers are a rough estimate, which is very sensitive to its bonds and the k-mesh. In r²SCAN its carriers are neither clearly free nor clearly bound.", "r²SCAN": -0.074, "LAK": -0.124}, {"member": "3.12% of the In sites (5.6×10²⁰ cm⁻³)", "note": "In TASK and LAK it has a moment. In r²SCAN, TASK and LAK its carriers are neither clearly free nor clearly bound. In TASK and LAK a band edge isn't well defined. In r²SCAN the gap is inverted.", "r²SCAN": -0.132}, {"member": "6.25% of the In sites (1.1×10²¹ cm⁻³)", "note": "In TASK and LAK it has a moment. In HSE06, r²SCAN, TASK and LAK its carriers are neither clearly free nor clearly bound. In TASK and LAK a band edge isn't well defined. In r²SCAN the gap is inverted.", "HSE06": -0.251, "r²SCAN": -0.202}]}, {"quantity": "the change in the gap once the lattice is free, in eV", "methods_and_checks": ["Plane-wave PAW calculations in VASP 6.6.1 (our patched build) of ordered supercells with the undoped lattice, on r²SCAN's structures (with rVV10 in a layered host), with no spin–orbit coupling. Our own script unfolds their bands onto the host's. None of these functionals has the carriers' dynamical screening, which narrows a real doped crystal's gap, and only the hybrid has part of their exchange. The gap's narrowing by carriers missed our check: for Si in β-Ga₂O₃ and Zn in GaAs, HSE06 gave only about 12% of that inferred from measurements, and the meta-GGAs about 5%. For 11 isovalent dopants in tetrahedral hosts and In₂O₃, HSE06's change of gap, with the lattice free, always had the measured sign, and a median error of 0.02 eV, or 18% (15 to 34% in the meta-GGAs). It missed our check on the differences between one host's dopants. The array's shape matters. For 147 dopants in two shapes of cell, scaled to one concentration, r²SCAN's change of gap differed by a median of 0.012 eV (28% of it), and for one in ten by over 0.04 eV, or more than its own size. The edges are the host's own, at Γ and at Γ, and each is the mean of any states that the dopant splits, at one k-point of the cell. Its own states, a split-off one or another valley may lie further into the gap. To that is added the undoped host's change of gap, in r²SCAN, under the strain that would free the doped cell."], "members": [{"member": "1.56% of the In sites (2.8×10²⁰ cm⁻³)", "note": "In TASK and LAK it has a moment. In TASK and LAK its own states pin the Fermi level, so its carriers are a rough estimate, which is very sensitive to its bonds and the k-mesh. In r²SCAN its carriers are neither clearly free nor clearly bound.", "r²SCAN": -0.095, "LAK": -0.146}, {"member": "3.12% of the In sites (5.6×10²⁰ cm⁻³)", "note": "In TASK and LAK it has a moment. In r²SCAN, TASK and LAK its carriers are neither clearly free nor clearly bound. In TASK and LAK a band edge isn't well defined. In r²SCAN the gap is inverted.", "r²SCAN": -0.173}, {"member": "6.25% of the In sites (1.1×10²¹ cm⁻³)", "note": "In TASK and LAK it has a moment. In HSE06, r²SCAN, TASK and LAK its carriers are neither clearly free nor clearly bound. In TASK and LAK a band edge isn't well defined. In r²SCAN the gap is inverted.", "HSE06": -0.332, "r²SCAN": -0.283}]}, {"quantity": "the lattice's mean linear strain over the dopants' density, in Å³", "methods_and_checks": ["r²SCAN in VASP 6.6.1 (our patched build): the stress of an ordered supercell, relaxed at the undoped lattice, over the host's stiffness. Against measured lattices, for 17 dopants in Si, Ge, diamond, GaAs, GaSb and two oxides, the median error in the strain over the dopants' density was 0.25 Å³, or 9%, with every sign right, which passed our check. In those oxides, Nb's in SrTiO₃ was 1% too large, and Sn's in In₂O₃ 37% too small. It has no layered host."], "members": [{"member": "1.56% of the In sites (2.8×10²⁰ cm⁻³)", "note": "In TASK and LAK it has a moment. In TASK and LAK its own states pin the Fermi level, so its carriers are a rough estimate, which is very sensitive to its bonds and the k-mesh. In r²SCAN its carriers are neither clearly free nor clearly bound.", "r²SCAN": 4.67}, {"member": "3.12% of the In sites (5.6×10²⁰ cm⁻³)", "note": "In TASK and LAK it has a moment. In r²SCAN, TASK and LAK its carriers are neither clearly free nor clearly bound. In TASK and LAK a band edge isn't well defined. In r²SCAN the gap is inverted.", "r²SCAN": 4.48}, {"member": "6.25% of the In sites (1.1×10²¹ cm⁻³)", "note": "In TASK and LAK it has a moment. In HSE06, r²SCAN, TASK and LAK its carriers are neither clearly free nor clearly bound. In TASK and LAK a band edge isn't well defined. In r²SCAN the gap is inverted.", "r²SCAN": 4.41}]}]}